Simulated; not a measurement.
{"formula": "DyRhBi", "space_group": "P-62m", "property": "Bader charges", "method": {"name": "r²SCAN, with Bader's analysis of the density", "program": "our DFT code", "known_error": "In our tests on ten compounds of lanthanides with 4f in the core, our DFT code's charge on the lanthanide was 0.03 to 0.08 e higher than VASP's, and no other element's differed by more."}, "notes": ["Sites are numbered by element in the order of the structure's list, and are given only where an element's atoms differ by 0.05 e or more.", "A Bader charge is not an oxidation state: in a salt it's usually smaller, and in an alloy it also counts how the atoms share the space.", "Our own script averages the atoms' charges, and gives any maximum of the density on a bond between two like atoms of a non-metal or metalloid to those atoms.", "Electrons between the atoms, as in an electride, count as an atom's unless the density has a maximum there.", "The values leave out spin–orbit coupling.", "The remaining notes are on the crystal's structure and ground state.", "A real form can lie above another if it is made at high pressure or temperature. DFT can also misrank two forms, as r²SCAN puts rutile above anatase, and hcp Co above bcc.", "Dy is calculated as trivalent, with its 4f electrons held in the core, so their moment and levels are left out. Its PAW file is pslibrary's, regenerated with an added f projector that was set by agreement with VASP.", "The ground state's values with spin–orbit coupling are our DFT code's without it, plus the changes that VASP finds in r²SCAN, since our DFT code can't add it with our PAW files that hold 4f electrons in the core."], "caution": "The crystal's structure or ground state is in some doubt; see the notes after the results.", "structure": {"cell": {"a": 7.603, "c": 3.966}, "sites": [["Dy", "3f", 0.3985, 0, 0], ["Rh", "1a", 0, 0, 0], ["Rh", "2d", "1/3", "2/3", 0.5], ["Bi", "3g", 0.733, 0, 0.5]], "relaxed_in": "r²SCAN", "starting_structure": "a calculated one from the Materials Project"}, "values": {"mean_charges_e": {"Dy": 1.57, "Rh": -1.19, "Bi": -0.38}, "charges_of_unlike_sites_e": {"Rh1": -0.85, "Rh2": -1.36}, "mean_basin_volumes_Å3": {"Dy": 16.9, "Rh": 23.1, "Bi": 26.2}}, "ground_state": {"method": "r²SCAN", "program": "our DFT code", "energy_above_hull_meV_per_atom": 20, "magnetic_order_without_4f_moments": "none"}, "notes_on_the_results": {"notes": ["The remaining notes are on the crystal's structure and ground state.", "The crystal lies 20 meV per atom above another structure of this formula, one from our own calculations in space group F-43m."]}, "run_times": {"this_property": ["Our DFT code, r²SCAN single point with Bader charges (9 atoms, 637 k-points): 40 s on 4 vCPUs (AMD EPYC)."]}}